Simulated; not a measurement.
{"formula": "TaW3", "space_group": "Cmcm", "property": "vacancy", "of": {"defect": "W vacancy", "site": ["W", "8g", 0.2473, 0.3749, 0.25], "charge": 0}, "method": {"name": "r²SCAN supercell, relaxed in a fixed cell", "program": "dft", "known_error": "In 25 pure metals the vacancy's energy was 0.3 eV from the measured one on average and up to 1.1 eV off; no alloy or metallic compound was checked, and of magnetic compounds only two oxides, whose O vacancies were 0.3 and 0.9 eV too high."}, "notes": ["It is in a supercell of 64 atoms that repeats every 11.1 Å.", "In the compound the chemical potential of W is at most its element's, and wherever it is lower, the vacancy costs less by as much.", "An element's sites are numbered in the order in which the structure lists them.", "The values leave out spin–orbit coupling."], "values": {"formation_energy_with_its_atom_put_in_its_element_eV": 3.99, "the_same_with_no_atom_moved_eV": 4.22, "element_as": "bcc W (space group Im-3m)", "change_of_net_moment_muB": 0.0}, "structure": {"cell": {"a": 6.389, "b": 9.036, "c": 4.521}, "sites": [["Ta", "4c", 0, 0.1243, 0.25], ["W", "4c", 0, 0.6257, 0.25], ["W", "8g", 0.2473, 0.3749, 0.25]], "relaxed_in": "r²SCAN", "starting_structure": "a calculated one from the Alexandria database"}, "ground_state": {"method": "r²SCAN", "program": "dft", "energy_above_hull_meV_per_atom": 8, "magnetic_order": "none"}, "notes_on_the_results": {"notes": ["Of the sites that DFT relaxed, the cheapest is W2. The energy with no atom moved is rough, since it adds the gain by relaxing as found on the relaxation's coarser k-points.", "Relaxing moves the nearest atoms: 10 W by under 0.01 Å on average; 4 Ta by 0.08 Å inwards on average.", "The final run's finer k-points raised the vacancy's energy by 0.24 eV, which is included. A learned potential (PET-OMat) gave DFT its first guess, and found no other low minimum by pushing the atoms around this vacancy. A further site was relaxed only with that potential, which puts W1 higher, though it can misrank them."]}, "run_times": {"this_property": ["The learned potential PET-OMat, relaxations of a supercell with a vacancy (63 atoms, 2 defect positions): 24 s on 16 vCPUs (Intel Xeon).", "r²SCAN relaxation in a fixed cell, 2 runs (3×3×3 k-mesh, 4 steps): 1.8 min (64 atoms) and 3.1 min (63 atoms) on 16 vCPUs (Intel Xeon).", "r²SCAN single point, 5 runs: from 12 s (8 atoms, 1,536 k-points) to 4.8 min (63 atoms, 192 k-points) on 16 vCPUs (Intel Xeon), summing to 11 min.", "r²SCAN single point (8 atoms, 216 k-points): 9 s on 4 vCPUs (Intel Xeon).", "Together these used 4.4 vCPU-hours.", "Its runs, timed or not, include those on the perfect crystal, but not any shared ones behind its element's energy."]}}